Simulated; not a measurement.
{"formula": "Rb2KHfOF5", "space_group": "I4mm", "property": "band gap", "method": {"name": "HSE06, without phonons or spin–orbit coupling, but for the values that name the coupling", "program": "dft"}, "notes": ["The change that spin–orbit coupling makes to the gap is from HSE06 made self-consistent with it."], "values": {"band_gap_eV": 6.03, "gap_type": "direct", "valence_top_at": "Γ", "conduction_bottom_at": "Γ", "least_direct_gap_eV": 6.03, "band_gap_with_spin_orbit_eV": 6.01, "least_direct_gap_with_spin_orbit_eV": 6.01}, "structure": {"cell": {"a": 6.41, "c": 9.229}, "sites": [["Rb", "4b", 0, 0.5, 0], ["K", "2a", 0, 0, 0.2353], ["Hf", "2a", 0, 0, 0.7519], ["O", "2a", 0, 0, 0.9542], ["F", "2a", 0, 0, 0.5143], ["F", "8c", 0.2231, 0.2231, 0.7237]], "relaxed_in": "r²SCAN", "starting_structure": "a calculated one from the Alexandria database"}, "ground_state": {"method": "r²SCAN", "program": "dft", "energy_above_hull_meV_per_atom": 38, "band_gap_eV": 5.11, "band_gap_with_spin_orbit_eV": 5.08, "magnetic_order": "none"}, "notes_on_the_results": {"on_the_method": {"known_error": "In our tests on 19 crystals other than halides to which it gave over 6 eV, HSE06 missed the measured gap, mostly an edge of absorption, by 0.65 eV on average, and was usually too narrow."}}, "run_times": {"this_property": ["HSE06 single point with band energies (10 atoms, 3×3×3 k-mesh, bands at 4 k-points): 14 s on 16 vCPUs (Intel Xeon).", "HSE06 single point (10 atoms, 3×3×3 k-mesh): 8 s on 16 vCPUs (Intel Xeon).", "HSE06+SOC single point (10 atoms, 3×3×3 k-mesh): 30 s on 16 vCPUs (AMD EPYC).", "Together these used 14 vCPU-minutes."]}}